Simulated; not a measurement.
{"series": "Capture at the (+3/+2) level of Ge on an anion's site, in several hosts", "what_changes": "the host", "about": "These values are gathered from the members' own records, and the series may have further members that aren't given here. A pair of members is compared in the methods that have both. The methods disagree on it if two put it in opposite orders, each by more than any stated margin, and it's otherwise too close to tell if one is within that margin. Signs are counted likewise. A percentage is null where the mean size is within the margin. Agreement between methods doesn't show that they're right.", "quantities": [{"quantity": "the level above the valence band, in eV", "methods_and_checks": ["DFT, in supercells of 120 to 224 sites, with the screened hybrid HSE06, r²SCAN with 1/ε∞ of exact exchange (DD-r²SCAN), the middle-range hybrid HISS and plain r²SCAN. Each has its own band edges and its own curves, along the line between the two charges' minima. A small v is a vacancy. HSE06's levels passed their lab check, missing 55 measured ones, mostly in Si, Ge and GaN, by 0.13 eV on average (10% of the gap), while HISS's and r²SCAN's failed it. HSE06's differences within a host missed by 0.14 eV, nearly their own mean size, its only three in oxides were about 0.4 eV too shallow, and no gate oxide or silicon nitride was checked."], "members": [{"member": "Ge_N in wurtzite GaN", "note": "+3 is never the stable charge. Its own record has further notes. It's outside the gap in r²SCAN. The search for starts, in HSE06 or r²SCAN, met a state well under its own lowest Ge_N(+3), at this charge or another, in which the host had rearranged further or another defect had formed. That state wasn't taken as a start.", "HSE06": 0.24, "DD-r²SCAN": 0.35, "HISS": 0.56, "r²SCAN": -0.49}, {"member": "Ge_N in wurtzite AlN", "note": "+3 is never the stable charge. Its own record has further notes.", "HSE06": 0.95, "DD-r²SCAN": 1.35, "HISS": 1.38, "r²SCAN": 0.28}], "agreement": {"margin": 0.03, "all methods": {"on_each_member's_sign": {"agree": 1, "disagree": 1}, "on_each_pair's_order": {"agree": 1, "disagree": 0}}, "DD-r²SCAN against HSE06": {"on_each_member's_sign": {"agree": 2, "disagree": 0}, "on_each_pair's_order": {"agree": 1, "disagree": 0}, "mean_difference": 0.255, "mean_absolute_difference_as_percent_of_the_mean_size": 42.9, "mean_absolute_difference_in_changes_between_members_as_percent_of_their_mean_size": 40.8}, "HISS against HSE06": {"on_each_member's_sign": {"agree": 2, "disagree": 0}, "on_each_pair's_order": {"agree": 1, "disagree": 0}, "mean_difference": 0.375, "mean_absolute_difference_as_percent_of_the_mean_size": 63.0, "mean_absolute_difference_in_changes_between_members_as_percent_of_their_mean_size": 15.5}, "r²SCAN against HSE06": {"on_each_member's_sign": {"agree": 1, "disagree": 1}, "on_each_pair's_order": {"agree": 1, "disagree": 0}, "mean_difference": -0.7, "mean_absolute_difference_as_percent_of_the_mean_size": 117.6, "mean_absolute_difference_in_changes_between_members_as_percent_of_their_mean_size": 8.5}}}, {"quantity": "the mean of the two charges' relaxation energies, in eV", "methods_and_checks": ["DFT, in supercells of 120 to 224 sites, with the screened hybrid HSE06, r²SCAN with 1/ε∞ of exact exchange (DD-r²SCAN), the middle-range hybrid HISS and plain r²SCAN. Each has its own band edges and its own curves, along the line between the two charges' minima. A small v is a vacancy. These missed their lab check: 20 in HSE06, mostly in GaN, were too large by 0.17 eV on average (53% of their mean), as an offset and not a factor, though changes within a host were good to 28%."], "members": [{"member": "Ge_N in wurtzite GaN", "note": "+3 is never the stable charge. Its own record has further notes. r²SCAN's rests on an extended curve.", "HSE06": 1.58, "DD-r²SCAN": 1.64, "HISS": 1.86, "r²SCAN": 1.37}, {"member": "Ge_N in wurtzite AlN", "note": "+3 is never the stable charge. Its own record has further notes.", "HSE06": 1.8, "DD-r²SCAN": 1.92, "HISS": 2.03, "r²SCAN": 1.67}], "agreement": {"margin": 0.03, "all methods": {"on_each_member's_sign": {"agree": 2, "disagree": 0}, "on_each_pair's_order": {"agree": 1, "disagree": 0}}, "DD-r²SCAN against HSE06": {"on_each_member's_sign": {"agree": 2, "disagree": 0}, "on_each_pair's_order": {"agree": 1, "disagree": 0}, "mean_difference": 0.09, "mean_absolute_difference_as_percent_of_the_mean_size": 5.3, "mean_absolute_difference_in_changes_between_members_as_percent_of_their_mean_size": 27.3}, "HISS against HSE06": {"on_each_member's_sign": {"agree": 2, "disagree": 0}, "on_each_pair's_order": {"agree": 1, "disagree": 0}, "mean_difference": 0.255, "mean_absolute_difference_as_percent_of_the_mean_size": 15.1, "mean_absolute_difference_in_changes_between_members_as_percent_of_their_mean_size": 22.7}, "r²SCAN against HSE06": {"on_each_member's_sign": {"agree": 2, "disagree": 0}, "on_each_pair's_order": {"agree": 1, "disagree": 0}, "mean_difference": -0.17, "mean_absolute_difference_as_percent_of_the_mean_size": 10.1, "mean_absolute_difference_in_changes_between_members_as_percent_of_their_mean_size": 36.4}}}, {"quantity": "the classical barrier to capturing an electron, in eV, where the level is in the gap and the curves give one under 2.5", "methods_and_checks": ["DFT, in supercells of 120 to 224 sites, with the screened hybrid HSE06, r²SCAN with 1/ε∞ of exact exchange (DD-r²SCAN), the middle-range hybrid HISS and plain r²SCAN. Each has its own band edges and its own curves, along the line between the two charges' minima. A small v is a vacancy. These missed their lab check: half of 16 in HSE06 were 0.12 to 2.3 eV where the measured activation energy is under 0.09, so a high one doesn't show that the real capture is slow."], "members": [{"member": "Ge_N in wurtzite GaN", "note": "+3 is never the stable charge. Its own record has further notes. HSE06's and DD-r²SCAN's rest on an extended curve."}, {"member": "Ge_N in wurtzite AlN", "note": "+3 is never the stable charge. Its own record has further notes."}]}, {"quantity": "the classical barrier to capturing a hole, in eV, where the level is in the gap and the curves give one under 2.5", "methods_and_checks": ["DFT, in supercells of 120 to 224 sites, with the screened hybrid HSE06, r²SCAN with 1/ε∞ of exact exchange (DD-r²SCAN), the middle-range hybrid HISS and plain r²SCAN. Each has its own band edges and its own curves, along the line between the two charges' minima. A small v is a vacancy. These missed their lab check: half of 16 in HSE06 were 0.12 to 2.3 eV where the measured activation energy is under 0.09, so a high one doesn't show that the real capture is slow."], "members": [{"member": "Ge_N in wurtzite GaN", "note": "+3 is never the stable charge. Its own record has further notes. DD-r²SCAN's rests on an extended curve."}, {"member": "Ge_N in wurtzite AlN", "note": "+3 is never the stable charge. Its own record has further notes. DD-r²SCAN's rests on an extended curve.", "HSE06": 0.0, "DD-r²SCAN": 0.06, "HISS": 0.03}]}]}